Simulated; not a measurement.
{"formula": "La2MgAg", "space_group": "P4/mmm", "property": "magnetic moments under pressure", "method": {"name": "r²SCAN, from cells of slightly less and more volume with the shape and atoms relaxed, at 0 K", "program": "dft", "known_error": "In our tests of r²SCAN on three strongly magnetic metals, the net moment's fall with pressure was within 12% of the measured one in two of them, but three times too small in YFe₂, and in 29 crystals whose d ln m/d ln V was 1 or more, another meta-GGA found no magnetic order in half, and typically differed by a factor of two in the rest."}, "caution": "The crystal's structure or ground state is in some doubt; see the notes after the results.", "structure": {"cell": {"a": 5.482, "c": 3.93}, "sites": [["La", "2e", 0, 0.5, 0.5], ["Mg", "1a", 0, 0, 0], ["Ag", "1c", 0.5, 0.5, 0]], "relaxed_in": "r²SCAN", "starting_structure": "a calculated one from the Alexandria database"}, "values": {"log_moment_slope_with_log_volume": -1.09, "hydrostatic_bulk_modulus_GPa": 41.9}, "ground_state": {"method": "r²SCAN", "program": "dft", "energy_above_hull_meV_per_atom": 55, "magnetic_order": "ferromagnetic", "kind_of_order_is_decided_in_this_method": false}, "notes_on_the_results": {"notes": ["With 2% less and more volume (steps of 0.02 in ln V), and the shape and atoms relaxed, in the same magnetic order, the pressure changes by +0.87 and −0.81 GPa, which is a bulk modulus of 41.9 GPa. Each 1% of volume changes a by 0.36% and c by 0.29%.", "The integral of the spin density's size, which is 0.14 μB per atom, changes by +2.29% when squeezed and by −2.07% when stretched, so d ln m/d ln V is −1.09. The net moment changes by +0.012 and −0.011 μB per formula unit.", "The remaining notes are on the crystal's structure and ground state.", "Another structure of this formula, one from Alexandria in space group P4/mmm too but with its atoms arranged differently, lies 36 meV per atom below the crystal.", "The magnetic order is undecided, since the lowest states are too close to rank with confidence. DFT often gives a metal weak moments that the real one lacks, so this one's may not be real."]}, "run_times": {"this_property": ["r²SCAN relaxation in a fixed cell, 5 runs (4 atoms, 1,782 k-points, spin-polarised, 1 step): 8 to 19 s each on 16 vCPUs, summing to 63 s."]}}